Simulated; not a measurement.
{"series": "Crystals of M(C4H10NO)(tBu)2 (C4H10NO is CNCCC[O-]; tBu is C[C-](C)C)", "what_changes": "the metal M, or the crystal's form", "about": "These values are gathered from the members' own records, and the series may have further members that aren't given here. A pair of members is compared in the methods that have both. The methods disagree on it if two put it in opposite orders, each by more than any stated margin, and it's otherwise too close to tell if one is within that margin. Signs are counted likewise. A percentage is null where the mean size is within the margin. Agreement between methods doesn't show that they're right.", "quantities": [{"quantity": "the static energy of sublimation, in kJ/mol", "methods_and_checks": ["Plane-wave PAW DFT in VASP 6.6.1, at 520 eV, without spin–orbit coupling. rev-vdW-DF2 relaxed the crystal, with its cell and in its starting symmetry unless a mode at Γ proved clearly unstable, and the free molecule. r²SCAN-D4, r²SCAN+rVV10 and, in all but the dearest crystals, PBE0-D4 are single points on those structures. The compound is taken to stay this crystal and to evaporate whole: melting, other crystal forms, the loss of a ligand and decomposition weren't calculated, so a value doesn't show that it can be sublimed. In a check against measurements, rev-vdW-DF2 met our marks for enthalpies and temperatures, but missed our mark for changes between like compounds. They're mostly halides, carbonyls, cyclopentadienyls and β-diketonates, with no amide or alkoxide. Some vibrations, single points and gases' shapes were redone after its first scores. On 69 measured crystals the enthalpy's mean error was 13% in rev-vdW-DF2, 13% in r²SCAN-D4, 19% in r²SCAN+rVV10 and 11% in PBE0-D4, with biases of +8%, +3%, +17% and +3%. Part of that is the measurements', as two of one compound differ by 13% on average, in the 39 that have several. In rev-vdW-DF2 the change between 92 like pairs was off by 14 kJ/mol (81% of its mean size), with the right sign in 40 of the 53 changes of 10 kJ/mol or more. On 29, the kelvins at which a measured pressure is reached were off by 8%, 12%, 8% and 12%, in that order of methods, and the pressures by a mean 1.0, 1.6, 1.0 and 1.7 powers of ten. For the 16 metal-organics, hypothetical packings included, log10 of the calculated pressure over the measured one averaged +1.2, +1.9, +0.1 and +2.4, and 9 M(acac)3's entropies of sublimation were 12 to 20% too high, which r²SCAN+rVV10's high enthalpies offset. Hypothetical packings were off by 24% in 25 enthalpies and 15% in 6 temperatures, in rev-vdW-DF2. The worst temperature, ZrBr4's, was off by -44%."], "members": [{"member": "Al(C4H10NO)(tBu)2 in Pbcn, hypothetical, packed as its analogue in COD 7004763", "rev-vdW-DF2": 117.3, "r²SCAN-D4": 106.0, "r²SCAN+rVV10": 119.1, "PBE0-D4": 100.9}, {"member": "Ga(C4H10NO)(tBu)2 in Pbcn, COD 7004763", "rev-vdW-DF2": 120.0, "r²SCAN-D4": 112.1, "r²SCAN+rVV10": 123.7, "PBE0-D4": 108.1}, {"member": "In(C4H10NO)(tBu)2 in Pbcn, hypothetical, packed as its analogue in COD 7004763", "rev-vdW-DF2": 126.3, "r²SCAN-D4": 115.3, "r²SCAN+rVV10": 127.8, "PBE0-D4": 114.4}], "agreement": {"margin": 2.0, "all methods": {"on_each_member's_sign": {"agree": 3, "disagree": 0}, "on_each_pair's_order": {"agree": 3, "disagree": 0}}, "r²SCAN-D4 against rev-vdW-DF2": {"on_each_member's_sign": {"agree": 3, "disagree": 0}, "on_each_pair's_order": {"agree": 3, "disagree": 0}, "mean_difference": -10.1, "mean_absolute_difference_as_percent_of_the_mean_size": 8.3, "mean_absolute_difference_in_changes_between_members_as_percent_of_their_mean_size": 37.8}, "r²SCAN+rVV10 against rev-vdW-DF2": {"on_each_member's_sign": {"agree": 3, "disagree": 0}, "on_each_pair's_order": {"agree": 3, "disagree": 0}, "mean_difference": 2.33, "mean_absolute_difference_as_percent_of_the_mean_size": 1.9, "mean_absolute_difference_in_changes_between_members_as_percent_of_their_mean_size": 24.4}, "PBE0-D4 against rev-vdW-DF2": {"on_each_member's_sign": {"agree": 3, "disagree": 0}, "on_each_pair's_order": {"agree": 3, "disagree": 0}, "mean_difference": -13.4, "mean_absolute_difference_as_percent_of_the_mean_size": 11.1, "mean_absolute_difference_in_changes_between_members_as_percent_of_their_mean_size": 50.0}}}]}